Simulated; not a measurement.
{"formula": "Ti2FeNiSb2", "space_group": "R3m", "property": "effective masses", "method": {"name": "r²SCAN without spin–orbit coupling or phonons, as the bare bands' conductivity masses, averaged over each edge's carriers at 300 K", "program": "The DFT code and BoltzTraP2 26.3.1", "known_error": "We have no test on the edges of a gap that may lie between d levels, whose masses depend strongly on the functional."}, "notes": ["A carrier's mass is the harmonic mean over directions.", "The distance to the next band is the least at one k-point, among the states within 0.1 eV of the edge.", "Coordinates of k are in the reciprocal axes of the conventional cell."], "caution": "Some of these results are doubtful; see the notes after them.", "structure": {"cell": {"a": 4.176, "c": 20.228}, "sites": [["Ti", "3a", 0, 0, 0], ["Ti", "3a", 0, 0, 0.4927], ["Fe", "3a", 0, 0, 0.1182], ["Ni", "3a", 0, 0, 0.6221], ["Sb", "3a", 0, 0, 0.2447], ["Sb", "3a", 0, 0, 0.7483]], "relaxed_in": "r²SCAN", "starting_structure": "a calculated one from the Materials Project"}, "values": {"electron_mass_mₑ": 2.3, "electron_masses_by_direction_mₑ": {"in the ab plane": 2.3, "along c": 2.3}, "electron_density_of_states_mass_mₑ": 7.0, "effective_density_of_conduction_states_at_300_K_per_cm3": 4.6e+20, "conduction_bottom_at": "near k = (0, 0.31, 1.42)", "distance_to_the_next_conduction_band_eV": 0.1, "hole_mass_mₑ": 1.4, "hole_masses_by_direction_mₑ": {"in the ab plane": 1.4, "along c": 1.4}, "hole_density_of_states_mass_mₑ": 2.8, "effective_density_of_valence_states_at_300_K_per_cm3": 1.2e+20, "valence_top_at": "zone-boundary point k = (0, 0.5, 1)", "distance_to_the_next_valence_band_eV": 0.33}, "ground_state": {"method": "r²SCAN", "program": "dft", "energy_above_hull_meV_per_atom": 0, "magnetic_order": "none"}, "notes_on_the_results": {"notes": ["HSE06 puts the valence top at Γ, so the holes' masses may differ from these.", "The remaining notes are on the crystal's structure and ground state.", "Without spin–orbit coupling, a narrow gap in r²SCAN of a compound of Sb, Te, Hg or Tl can be too wide as well as too narrow."]}, "run_times": {"this_property": ["r²SCAN single point with band energies, 7 runs (6 atoms, 108 k-points): from 6 s (bands at 1 k-point) to 27 s (bands at 320 k-points) on 4 vCPUs (AMD EPYC), summing to 1.8 min.", "BoltzTraP2, band interpolation and Boltzmann transport (6 atoms, 7 bands, 571 irreducible k-points): 34 s on 4 vCPUs (AMD EPYC).", "Together these used 9.5 vCPU-minutes."]}}